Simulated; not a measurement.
{"formula": "HfSe2Cl12", "space_group": "Fdd2", "property": "electric field gradients and quadrupole couplings", "method": {"name": "r²SCAN+rVV10", "program": "dft", "known_error": "In our tests on 74 crystals, 83 quadrupole couplings of various elements lay typically 10% from the measured ones, and within 25% four times in five, though small ones can be far off."}, "notes": ["The gradients are for atoms at rest. Vzz is the tensor's principal value of largest size. A coupling is the size of eQVzz/h, for the isotope's tabulated quadrupole moment Q (Stone, IAEA, INDC(NDS)-0833, 2021). A site's number counts its element's sites in the structure's order.", "Spin–orbit coupling is left out, which can move the gradients at and beside Hf. In our tests it moved some heavy elements' by next to nothing, and Bi's in Bi₂Se₃ by over half.", "The remaining notes are on the crystal's structure and ground state.", "In a crystal of molecules, the gap in r²SCAN+rVV10 was typically 35 to 45% narrower than by G₀W₀ in our tests."], "values": {"sites": {"Hf": {"Vzz_1e21_V_per_m2": -1.53, "asymmetry": 0.25, "isotope": "177Hf", "quadrupole_coupling_size_MHz": 125, "highest_NQR_line_MHz": 26.6}, "Se": {"Vzz_1e21_V_per_m2": -15.4, "asymmetry": 0.06}, "Cl1": {"Vzz_1e21_V_per_m2": 35.2, "asymmetry": 0.03, "Vzz_axis": "towards a neighbouring Se", "isotope": "35Cl", "quadrupole_coupling_size_MHz": 69.5, "highest_NQR_line_MHz": 34.8}, "Cl2": {"Vzz_1e21_V_per_m2": 33.8, "asymmetry": 0.03, "Vzz_axis": "towards a neighbouring Se", "isotope": "35Cl", "quadrupole_coupling_size_MHz": 66.8, "highest_NQR_line_MHz": 33.4}, "Cl3": {"Vzz_1e21_V_per_m2": -7.33, "asymmetry": 0.58, "Vzz_axis": "at 89° to its shortest bond (to Hf)", "isotope": "35Cl", "quadrupole_coupling_size_MHz": 14.5, "highest_NQR_line_MHz": 7.64}, "Cl4": {"Vzz_1e21_V_per_m2": 34.6, "asymmetry": 0.02, "Vzz_axis": "towards a neighbouring Se", "isotope": "35Cl", "quadrupole_coupling_size_MHz": 68.4, "highest_NQR_line_MHz": 34.2}, "Cl5": {"Vzz_1e21_V_per_m2": -7.99, "asymmetry": 0.4, "Vzz_axis": "at 90° to its shortest bond (to Hf)", "isotope": "35Cl", "quadrupole_coupling_size_MHz": 15.8, "highest_NQR_line_MHz": 8.1}, "Cl6": {"Vzz_1e21_V_per_m2": 7.99, "asymmetry": 0.63, "Vzz_axis": "at 29° to its shortest bond (to Hf)", "isotope": "35Cl", "quadrupole_coupling_size_MHz": 15.8, "highest_NQR_line_MHz": 8.39}}}, "structure": {"cell": {"a": 11.572, "b": 12.636, "c": 21.527}, "sites": [["Hf", "8a", 0, 0, 0], ["Se", "16b", 0.0089, 0.2198, 0.5821], ["Cl", "16b", 0.1141, 0.1644, 0.5045], ["Cl", "16b", 0.1184, 0.1595, 0.6569], ["Cl", "16b", 0.1211, 0.1595, 0.9996], ["Cl", "16b", 0.1189, 0.4065, 0.0799], ["Cl", "16b", 0.1204, 0.4188, 0.5814], ["Cl", "16b", 0.1242, 0.1697, 0.1718]], "relaxed_in": "r²SCAN+rVV10", "starting_structure": "a measured one from the Crystallography Open Database"}, "ground_state": {"method": "r²SCAN+rVV10", "program": "dft", "energy_above_hull_meV_per_atom": 0, "magnetic_order": "none"}, "notes_on_the_results": {"notes": ["By Löwdin's projections, Cl1's p orbital along the axis of Vzz holds 1.31 electrons, and the two across it 1.93 each on average; Cl2's p orbital along the axis of Vzz holds 1.33 electrons, and the two across it 1.93 each on average; Cl4's p orbital along the axis of Vzz holds 1.32 electrons, and the two across it 1.93 each on average. These counts move charge from anions to cations, so they compare only between sites with like neighbours, and to about 0.03 electron. In our tests such counts followed large changes of a gradient, but not always those of about 10%."]}, "run_times": {"this_property": ["r²SCAN+rVV10 single point with electric field gradients (30 atoms, 63 k-points): 47 s on 16 vCPUs (Intel Xeon).", "r²SCAN+rVV10 single point (30 atoms, 63 k-points): 44 s on 16 vCPUs (Intel Xeon).", "Together these used 24 vCPU-minutes."]}}